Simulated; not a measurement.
{"formula": "Y2Pt4CuP3", "space_group": "P-4m2", "property": "plasma frequency and Fermi velocity", "method": {"name": "r²SCAN", "program": "The DFT code and BoltzTraP2 26.3.1", "known_error": "In our tests on 28 metals, its plasma frequencies missed the measured ones by 13% in the median and were mostly too high, most of all in the magnets Fe and FeSn, at 1.7 and 2.6 times the measured."}, "notes": ["BoltzTraP2 interpolated the bands from 312 irreducible k-points. The sums over the Fermi surface are at 300 K, without spin–orbit coupling. The plasma frequency is Drude's, unscreened. All electrons are taken to have one mean free path λ, which isn't calculated. Correlations that make electrons heavier are left out."], "values": {"plasma_frequency_eV": 3.85, "rms_fermi_velocity_1e5_m_per_s": 4.7, "resistivity_times_mean_free_path_1e-16_ohm_m2": 16.5, "lowest_plasma_frequency_eV": 2.57, "highest_plasma_frequency_eV": 4.35, "resistivity_times_mean_free_path_along_best_axis_1e-16_ohm_m2": 12.9, "resistivity_times_mean_free_path_along_worst_axis_1e-16_ohm_m2": 36.6}, "structure": {"cell": {"a": 4.181, "c": 9.663}, "sites": [["Y", "2g", 0, 0.5, 0.2493], ["Pt", "1a", 0, 0, 0], ["Pt", "1b", 0.5, 0.5, 0], ["Pt", "2g", 0, 0.5, 0.6283], ["Cu", "1c", 0.5, 0.5, 0.5], ["P", "1d", 0, 0, 0.5], ["P", "2g", 0, 0.5, 0.8649]], "relaxed_in": "r²SCAN", "starting_structure": "a calculated one from the Alexandria database"}, "ground_state": {"method": "r²SCAN", "program": "dft", "energy_above_hull_meV_per_atom": 142, "magnetic_order": "none"}, "notes_on_the_results": {"notes": ["The plasma frequency is 4.35 eV in the ab plane and 2.57 along c, with a root mean square of 3.85. On their own k-mesh, these sums have 0.43 states per eV and atom at the Fermi level.", "The resistivity times λ is 12.9 × 10⁻¹⁶ Ω m² in the ab plane and 36.6 along c, with a harmonic mean of 16.5."]}, "run_times": {"this_property": ["r²SCAN single point with band energies (10 atoms, 256 k-points, bands at 56 k-points): 33 s on 4 vCPUs (Intel Xeon).", "r²SCAN single point with band energies, 4 runs (10 atoms, 256 k-points): from 17 s (bands at 126 k-points) to 57 s (bands at 320 k-points) on 16 vCPUs (Intel Xeon), summing to 2.5 min.", "BoltzTraP2, band interpolation and Boltzmann transport, 3 runs (10 atoms, 6 bands): from 3 s (56 irreducible k-points) to 5 s (312 irreducible k-points) on 4 vCPUs (AMD EPYC), summing to 12 s.", "Together these used 43 vCPU-minutes."]}}